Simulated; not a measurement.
{"series": "β-Hydride elimination from NHMe in MH2(NHMe), in the gas", "what_changes": "the central atom, M", "about": "These values are gathered from the members' own records, and the series may have further members that aren't given here. A pair of members is compared in the methods that have both. The methods disagree on it if two put it in opposite orders, each by more than any stated margin, and it's otherwise too close to tell if one is within that margin. Signs are counted likewise. A percentage is null where the mean size is within the margin. Agreement between methods doesn't show that they're right.", "quantities": [{"quantity": "the reaction's enthalpy at 298 K, in kJ/mol", "methods_and_checks": ["Single points, in Gaussian bases, on PBE0-D3(BJ) structures, with shared vibrational and spin–orbit terms. CCSD(T) is in a triple-zeta basis, with MP2's correction to quadruple zeta. A member may never have been made. The check that follows covers only the members that are marked as within it. On 16 measured enthalpies of reductive elimination (of H2, CH4, SiH4 or a halogen, mostly from groups 13 and 14), ωB97M-V is off by a mean of 11 kJ/mol (3.7%), and passes the marks that were set beforehand."], "members": [{"member": "BH2(NHMe)", "ωB97M-V": 268.5, "PBE0-D3(BJ)": 284.8, "r²SCAN-D4": 277.8, "ωB97M(2)": 268.8, "CCSD(T)": 260.6}, {"member": "AlH2(NHMe)", "ωB97M-V": 205.4, "PBE0-D3(BJ)": 216.4, "r²SCAN-D4": 214.9, "ωB97M(2)": 205.1, "CCSD(T)": 201.7}, {"member": "GaH2(NHMe)", "ωB97M-V": 156.7, "PBE0-D3(BJ)": 170.7, "r²SCAN-D4": 168.2, "ωB97M(2)": 161.9, "CCSD(T)": 159.3}, {"member": "InH2(NHMe)", "ωB97M-V": 122.4, "PBE0-D3(BJ)": 135.6, "r²SCAN-D4": 133.4, "ωB97M(2)": 127.9, "CCSD(T)": 124.4}, {"member": "PH2(NHMe)", "ωB97M-V": 93.0, "PBE0-D3(BJ)": 104.4, "r²SCAN-D4": 95.0, "ωB97M(2)": 92.0, "CCSD(T)": 84.9}, {"member": "AsH2(NHMe)", "ωB97M-V": 73.1, "PBE0-D3(BJ)": 85.1, "r²SCAN-D4": 76.9, "ωB97M(2)": 74.9, "CCSD(T)": 67.5}, {"member": "SbH2(NHMe)", "ωB97M-V": 85.4, "PBE0-D3(BJ)": 96.8, "r²SCAN-D4": 91.2, "ωB97M(2)": 87.7, "CCSD(T)": 81.9}, {"member": "BiH2(NHMe)", "ωB97M-V": 75.1, "PBE0-D3(BJ)": 87.6, "r²SCAN-D4": 84.3, "ωB97M(2)": 79.2, "CCSD(T)": 74.1}], "agreement": {"margin": 4.0, "all methods": {"on_each_member's_sign": {"agree": 8, "disagree": 0}, "on_each_pair's_order": {"agree": 26, "disagree": 0, "too_close_to_tell": 2}}, "PBE0-D3(BJ) against ωB97M-V": {"on_each_member's_sign": {"agree": 8, "disagree": 0}, "on_each_pair's_order": {"agree": 27, "disagree": 0, "too_close_to_tell": 1}, "mean_difference": 12.7, "mean_absolute_difference_as_percent_of_the_mean_size": 9.4, "mean_absolute_difference_in_changes_between_members_as_percent_of_their_mean_size": 2.5}, "r²SCAN-D4 against ωB97M-V": {"on_each_member's_sign": {"agree": 8, "disagree": 0}, "on_each_pair's_order": {"agree": 26, "disagree": 0, "too_close_to_tell": 2}, "mean_difference": 7.76, "mean_absolute_difference_as_percent_of_the_mean_size": 5.8, "mean_absolute_difference_in_changes_between_members_as_percent_of_their_mean_size": 5.0}, "ωB97M(2) against ωB97M-V": {"on_each_member's_sign": {"agree": 8, "disagree": 0}, "on_each_pair's_order": {"agree": 27, "disagree": 0, "too_close_to_tell": 1}, "mean_difference": 2.24, "mean_absolute_difference_as_percent_of_the_mean_size": 1.9, "mean_absolute_difference_in_changes_between_members_as_percent_of_their_mean_size": 3.8}, "CCSD(T) against ωB97M-V": {"on_each_member's_sign": {"agree": 8, "disagree": 0}, "on_each_pair's_order": {"agree": 26, "disagree": 0, "too_close_to_tell": 2}, "mean_difference": -3.15, "mean_absolute_difference_as_percent_of_the_mean_size": 3.2, "mean_absolute_difference_in_changes_between_members_as_percent_of_their_mean_size": 6.1}}}, {"quantity": "the saddle point's enthalpy over the separate reactants at 298 K, in kJ/mol", "methods_and_checks": ["Single points, in Gaussian bases, on PBE0-D3(BJ) structures, with shared vibrational and spin–orbit terms. CCSD(T) is in a triple-zeta basis, with MP2's correction to quadruple zeta. A member may never have been made. The check that follows covers only the members that are marked as within it. A check on 9 measured activation energies (of β-hydride elimination from alkyls of B, Al and Ga, and of the decay of SiH4, Si2H6 and GeH4) missed its marks, as only 5 gave a saddle in PBE0. With ωB97M-V added for such saddles, 9 of the same cases give one, and ωB97M-V is off by a mean of 10 kJ/mol (6.3%), and most on Si2H6, whose saddle lies under its products. Its changes between like molecules are 83% off, and too few are clear for a verdict."], "members": [{"member": "BH2(NHMe)", "note": "In enthalpy the saddle lies below the separate products, so parting those takes more than this barrier.", "ωB97M-V": 236.8, "PBE0-D3(BJ)": 234.5, "r²SCAN-D4": 227.3, "ωB97M(2)": 240.1, "CCSD(T)": 239.1}, {"member": "AlH2(NHMe)", "note": "In enthalpy the saddle lies below the separate products, so parting those takes more than this barrier.", "ωB97M-V": 162.2, "PBE0-D3(BJ)": 156.8, "r²SCAN-D4": 146.7, "ωB97M(2)": 166.2, "CCSD(T)": 165.0}, {"member": "GaH2(NHMe)", "ωB97M-V": 160.7, "PBE0-D3(BJ)": 156.5, "r²SCAN-D4": 144.7, "ωB97M(2)": 163.9, "CCSD(T)": 161.8}, {"member": "InH2(NHMe)", "ωB97M-V": 142.3, "PBE0-D3(BJ)": 139.2, "r²SCAN-D4": 127.2, "ωB97M(2)": 145.2, "CCSD(T)": 143.6}, {"member": "AsH2(NHMe)", "ωB97M-V": 279.7, "PBE0-D3(BJ)": 258.7, "r²SCAN-D4": 242.0, "ωB97M(2)": 279.4, "CCSD(T)": 261.7}, {"member": "SbH2(NHMe)", "ωB97M-V": 302.6, "PBE0-D3(BJ)": 293.3, "r²SCAN-D4": 282.9, "ωB97M(2)": 308.2, "CCSD(T)": 303.1}, {"member": "BiH2(NHMe)", "ωB97M-V": 283.4, "PBE0-D3(BJ)": 277.5, "r²SCAN-D4": 268.3, "ωB97M(2)": 289.9, "CCSD(T)": 286.2}], "agreement": {"margin": 4.0, "all methods": {"on_each_member's_sign": {"agree": 7, "disagree": 0}, "on_each_pair's_order": {"agree": 19, "disagree": 0, "too_close_to_tell": 2}}, "PBE0-D3(BJ) against ωB97M-V": {"on_each_member's_sign": {"agree": 7, "disagree": 0}, "on_each_pair's_order": {"agree": 19, "disagree": 0, "too_close_to_tell": 2}, "mean_difference": -7.31, "mean_absolute_difference_as_percent_of_the_mean_size": 3.3, "mean_absolute_difference_in_changes_between_members_as_percent_of_their_mean_size": 8.3}, "r²SCAN-D4 against ωB97M-V": {"on_each_member's_sign": {"agree": 7, "disagree": 0}, "on_each_pair's_order": {"agree": 19, "disagree": 0, "too_close_to_tell": 2}, "mean_difference": -18.4, "mean_absolute_difference_as_percent_of_the_mean_size": 8.2, "mean_absolute_difference_in_changes_between_members_as_percent_of_their_mean_size": 11.2}, "ωB97M(2) against ωB97M-V": {"on_each_member's_sign": {"agree": 7, "disagree": 0}, "on_each_pair's_order": {"agree": 19, "disagree": 0, "too_close_to_tell": 2}, "mean_difference": 3.6, "mean_absolute_difference_as_percent_of_the_mean_size": 1.6, "mean_absolute_difference_in_changes_between_members_as_percent_of_their_mean_size": 3.2}, "CCSD(T) against ωB97M-V": {"on_each_member's_sign": {"agree": 7, "disagree": 0}, "on_each_pair's_order": {"agree": 19, "disagree": 0, "too_close_to_tell": 2}, "mean_difference": -1.03, "mean_absolute_difference_as_percent_of_the_mean_size": 1.8, "mean_absolute_difference_in_changes_between_members_as_percent_of_their_mean_size": 8.1}}}]}